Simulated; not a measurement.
{"formula": "FeRh2IrO8", "space_group": "Cmmm", "property": "plasma frequency and Fermi velocity", "method": {"name": "r²SCAN+U (U = 2.5 eV on Fe)", "program": "The DFT code and BoltzTraP2 26.3.1", "known_error": "In our tests on 28 metals, its plasma frequencies missed the measured ones by 13% in the median and were mostly too high, most of all in the magnets Fe and FeSn, at 1.7 and 2.6 times the measured."}, "notes": ["BoltzTraP2 interpolated the bands from 968 irreducible k-points. The sums over the Fermi surface are at 300 K, without spin–orbit coupling. The plasma frequency is Drude's, unscreened. All electrons are taken to have one mean free path λ, which isn't calculated. Correlations that make electrons heavier are left out.", "These figures depend on the U, and this method can leave a real Mott insulator metallic.", "These are the figures of the magnetic order that is given, and can change much with that order.", "The remaining notes are on the crystal's structure and ground state.", "r²SCAN+U can choose the wrong magnetic order, or give one to a crystal that really has none."], "caution": "The crystal's structure or ground state is in some doubt; see the notes after the results.", "structure": {"cell": {"a": 6.365, "b": 6.375, "c": 6.189}, "sites": [["Fe", "2a", 0, 0, 0], ["Rh", "4l", 0, 0.5, 0.2488], ["Ir", "2d", 0, 0, 0.5], ["O", "4g", 0.3084, 0, 0], ["O", "4h", 0.3014, 0, 0.5], ["O", "8n", 0, 0.1942, 0.2533]], "relaxed_in": "r²SCAN+U (U = 2.5 eV on Fe)", "starting_structure": "a calculated one from the Alexandria database"}, "values": {"plasma_frequency_eV": 1.56, "rms_fermi_velocity_1e5_m_per_s": 1.54, "resistivity_times_mean_free_path_1e-16_ohm_m2": 34.3, "lowest_plasma_frequency_eV": 1.0, "highest_plasma_frequency_eV": 1.96, "resistivity_times_mean_free_path_along_best_axis_1e-16_ohm_m2": 24.4, "resistivity_times_mean_free_path_along_worst_axis_1e-16_ohm_m2": 64.9}, "ground_state": {"method": "r²SCAN+U", "program": "dft", "energy_above_hull_meV_per_atom": 23, "magnetic_order": "antiferromagnetic"}, "notes_on_the_results": {"notes": ["The plasma frequency is 1.96 eV along b, 1.57 along a and 1.00 along c, with a root mean square of 1.56. On their own k-mesh, these sums have 0.41 states per eV and atom at the Fermi level.", "The resistivity times λ is 24.4 × 10⁻¹⁶ Ω m² along b, 32.1 along a and 64.9 along c, with a harmonic mean of 34.3.", "The remaining notes are on the crystal's structure and ground state.", "The crystal comes out as a metal with its U, which suits insulators: a U favours moments, and an order of charges or orbitals that would open a gap can be missed."]}, "run_times": {"this_property": ["r²SCAN+U single point with band energies, 8 runs (24 atoms, 392 k-points, spin-polarised): from 43 s (bands at 58 k-points) to 1.9 min (bands at 320 k-points) on 16 vCPUs (AMD EPYC), summing to 11 min.", "BoltzTraP2, band interpolation and Boltzmann transport, 4 runs (24 atoms, 16 bands): from 5 s (58 irreducible k-points) to 12 s (968 irreducible k-points) on 4 vCPUs (AMD EPYC), summing to 30 s.", "Together these used 3.1 vCPU-hours."]}}